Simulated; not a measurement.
{"formula": "BaY2CoO5", "space_group": "Pnma", "property": "refractive index and optical absorption", "method": {"name": "r²SCAN+U by independent particles, moved to HSE06's gap, without excitons, local fields, phonons or spin–orbit coupling", "program": "dft", "known_error": "We have no test on magnets, and in our tests on 54 other crystals with direct gaps over 1.2 eV, it missed the refractive index measured below the gap by 3% on average."}, "notes": ["In a magnet one shift for all transitions is crude, and those within an ion's own shell, which colour many such crystals, are missing.", "The onsets share the error of HSE06's gap. In our tests on 44 magnetic insulators of 3d metals, HSE06 missed the measured gap, mostly an edge of absorption, by 0.7 eV on average, and was usually too wide.", "Coordinates of k are in the reciprocal axes of the conventional cell.", "The remaining notes are on the crystal's structure and ground state.", "In our tests on oxides, the gap in r²SCAN with a U missed measured ones by 0.5 eV on average, and was about as often too wide as too narrow.", "r²SCAN+U can choose the wrong magnetic order, or give one to a crystal that really has none."], "structure": {"cell": {"a": 12.286, "b": 5.719, "c": 7.079}, "sites": [["Ba", "4c", 0.0991, 0.25, 0.0786], ["Y", "4c", 0.2083, 0.25, 0.6205], ["Y", "4c", 0.4256, 0.25, 0.9005], ["Co", "4c", 0.3473, 0.25, 0.3069], ["O", "4c", 0.3981, 0.25, 0.5752], ["O", "8d", 0.0653, 0.5039, 0.6672], ["O", "8d", 0.2249, 0.0017, 0.3605]], "relaxed_in": "r²SCAN+U (U = 2.3 eV on Co)", "starting_structure": "a measured one from the Crystallography Open Database"}, "values": {"refractive_index_at_long_wavelengths": 2.01, "electronic_permittivity": 4.04, "refractive_index_at_589_nm": 2.05, "refractive_index_at_589_nm_by_polarisation": {"along a": 2.07, "along b": 2.03, "along c": 2.05}, "birefringence_at_long_wavelengths": 0.035, "birefringence_at_589_nm": 0.04, "abbe_number": 36, "onset_of_direct_absorption_at_1_per_μm_eV": 4.09, "onset_above_band_gap_eV": 0.43, "onset_of_direct_absorption_at_10_per_μm_eV": 5.36, "direct_absorption_at_589_nm_per_μm": 0, "efficiency_of_an_ideal_solar_cell_0.5_μm_thick_by_direct_absorption_percent": 0.0}, "ground_state": {"method": "r²SCAN+U", "program": "dft", "energy_above_hull_meV_per_atom": 0, "magnetic_order": "antiferromagnetic"}, "notes_on_the_results": {"notes": ["Every transition is moved up by 1.00 eV, which makes the least direct gap 3.70 eV, as in HSE06. The band gap in HSE06 is 3.66 eV, and without phonons nothing is absorbed between the two.", "The transition across r²SCAN+U's least direct gap, at the zone-boundary point k = (0.5, 0, 0), is forbidden or nearly so: its Kane energy 2|p|²/m is under 0.01 eV. The first transition at that point whose mean Kane energy is 1 eV or more lies 2.09 eV higher.", "Direct absorption that is under 1 per μm, but can still matter in a thick piece, begins at the least direct gap of 3.70 eV.", "The polarisations' onsets lie close together: their spread, from where one reaches 1 per μm to where all do, is 0.02 eV.", "Up to 11 eV, the mean ε₂, smoothed, has peaks of 0.34 at 4.3 eV and 5.8 at 9.5 eV."]}, "run_times": {"this_property": ["HSE06 single point with band energies (36 atoms, 18 k-points, bands at 7 k-points, spin-polarised): 5.7 min on 32 vCPUs (Intel Xeon).", "r²SCAN+U single point with independent-particle optics, 2 runs (36 atoms, 80 k-points, spin-polarised): 3.1 min (1 k-point for the optics, 136 empty bands) and 50 min (187 empty bands) on 16 vCPUs (AMD EPYC).", "Together these used 17 vCPU-hours."]}}